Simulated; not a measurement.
{"step": "RhO(hfac)* → RhO* + hfac*", "abbreviations": {"hfac": "hexafluoroacetylacetonate, C5HO2F6"}, "face": "Rh(111)", "about": "Part of a network of reactions for the thermal atomic layer deposition of Rh on itself. The slab was cut from the crystal at rev-vdW-DF2's lattice (a = 3.811 Å), and is 6.6 Å thick, with its lowest 50% of atoms held. In rev-vdW-DF2's tests of this slab with Cl, CO and an adatom, a finer k-mesh than the energies' moved an energy of adsorption by up to 0.01 eV (0.6%), a wider cell (where the site was the same) by 0.04 eV (2.1%), and more held layers by 0.06 eV (3.0%), where the percentages are of those energies' mean size. The clean slab has no moment in rev-vdW-DF2, but r²SCAN+rVV10 has a magnetic state that is 3 meV an atom lower, which isn't used.", "method": "Plane-wave PAW DFT in our DFT code. rev-vdW-DF2 made the structures and vibrations, from starts that learned potentials proposed, and r²SCAN+rVV10, optB88-vdW and RPBE are single points on those structures. optB88-vdW is close kin to rev-vdW-DF2, so their agreement shows little, and RPBE has no dispersion, so it binds large fragments too weakly. A star marks what is adsorbed. Each fragment is alone in its cell on a clean face, where a film that grows is crowded and rough. Energies are electronic, with no zero-point energy unless they say so. The slab is Rh100, with its lowest 50 atoms held, in a cell of 1.57 nm² by 25 Å, with a dipole correction. Its k-mesh is 2×2 shifted for structures and 3×3 for energies, which are extrapolated from a Gaussian smearing of 0.2 eV. Each energy had a search for lower electronic states. rev-vdW-DF2's also tested for a magnet, and the other methods have spin only where it found one. Wavenumbers are with the slab held still, so by the reduced mass the stretch of a bond to one of its atoms is too low, by up to about half where that atom is much the lighter. Reactants and products are each at their lowest found, and apart, from runs that aren't among those timed here. Atoms count as bonded within 1.22 times the sum of their covalent radii plus 0.1 Å, and hollows of different stacking aren't told apart.", "search": "The learned potential PET-MAD began 32 scans, and refined the lowest, which it also tried at 24 other places. Another learned potential climbed from 32 copies of the lowest tops. DFT tried 3 of the lowest paths, and a lower one may exist. Moves between sites and conformers are taken to be faster than the step. One calculator jumped between all these structures, which is the likely cause of any warning on its trajectory's energy.", "known_errors": ["Against 15 barriers of small molecules on Ru, Rh, Ir and NiAl, derived from measurements (three are those of functionals that match molecular beams, one of them RPBE), the mean absolute error was 0.41 eV (46% of the mean size) in rev-vdW-DF2, 0.50 (55%) in r²SCAN+rVV10, 0.35 (39%) in optB88-vdW and 0.16 (18%) in RPBE. On average rev-vdW-DF2 put the 7 from the gas 0.56 eV (77%) too low, the 5 splittings on the surface 0.29 eV (31%) too low and the 3 recombinations 0.28 eV (22%) too high. In rev-vdW-DF2, 29 differences between them of over 0.2 eV (0.87 on average) were 58% off, and 86% had the right sign. So rev-vdW-DF2 missed our pass mark (0.2 eV and 25%, with differences under 50% off and 85% right in sign). RPBE met it. Trends between faces are barely tested. No measured case had a halogen, a precursor or a large ligand, or was on Mo or a silicide.", "In all 26 whole reactions that were checked against tabulated enthalpies (of metal halides, carbonyls and RuO₄), all four methods put the way from the gaseous precursor to the film too far uphill, by a mean 1.6 to 1.9 eV a molecule (47% to 57% of the mean size). Their spread doesn't show this error, and how it's shared among the steps is unknown.", "A random 162 steps were searched again on PET-MAD alone, about three times as hard and from another seed. In rev-vdW-DF2 its top was over 0.1 eV lower (about 14% of a typical barrier) in 24, and that much higher in 11. Only 10 of the lower ones were converged saddles that lead to the products, and those were at most 0.5 eV lower.", "As a test of the program alone, VASP made r²SCAN+rVV10 single points on the same structures for 1099 steps of smaller fragments without spin. Its barriers differed from our DFT code's by a mean 0.004 eV (0.6% of their mean size), and by at most 0.03."], "outcome": "The top is a saddle that was converged on DFT's forces, with a negative curvature along its mode. DFT relaxations from its two sides gave the structures before and after it. Those could stop at 0.05 eV/Å, so either may be a shelf and no true minimum.", "top_above_the_reactants_eV": {"rev-vdW-DF2": 0.76, "r²SCAN+rVV10": 0.73, "optB88-vdW": 0.77, "RPBE": 0.91, "range": "0.18 eV, 23% of their mean size (0.04 eV without RPBE)"}, "reaction_energy_eV": {"rev-vdW-DF2": 0.58, "r²SCAN+rVV10": 0.54, "optB88-vdW": 0.61, "RPBE": 0.68, "range": "0.14 eV, 23% of their mean size (0.07 eV without RPBE)", "signs": "agree"}, "rates": {"about": "By transition-state theory, at kT/h over the highest in free energy of the top and the two sides, with no tunnelling, diffusion or count of equivalent paths. Where two fragments meet, a constant is per site, and is to be multiplied by both coverages. The adsorbate's atoms vibrate harmonically on a rigid slab, with imaginary modes and those under 50 cm⁻¹ raised to that, which understates the entropy of what is loosely bound.", "°C": [200, 300, 400], "forward": {"rev-vdW-DF2_zero_point_change_to_the_top_eV": -0.05, "rev-vdW-DF2_prefactor_over_the_top_at_300_°C_per_s": "5.0e+12", "log10_rate_constant_per_s": {"rev-vdW-DF2": [5.1, 6.5, 7.5], "r²SCAN+rVV10": [5.4, 6.7, 7.6], "optB88-vdW": [5.0, 6.4, 7.4], "RPBE": [3.5, 5.1, 6.3], "range": [1.9, 1.6, 1.3], "range_without_RPBE": [0.4, 0.3, 0.2]}}, "backward": {"rev-vdW-DF2_zero_point_change_to_the_top_eV": -0.02, "rev-vdW-DF2_prefactor_over_the_top_at_300_°C_per_s": "3.1e+12", "log10_rate_constant_per_s": {"rev-vdW-DF2": [10.8, 11.1, 11.3], "r²SCAN+rVV10": [10.6, 10.9, 11.2], "optB88-vdW": [11.0, 11.3, 11.5], "RPBE": [10.2, 10.6, 10.9], "range": [0.8, 0.7, 0.6], "range_without_RPBE": [0.4, 0.4, 0.3]}}}, "in_rev-vdW-DF2": {"apart": {"RhO(hfac)*": "Rh to 3 Rh; O to 2 Rh; C to 1 Rh (×2); O to 1 Rh", "RhO*": "Rh to 3 Rh; O to 2 Rh", "hfac*": "O to 1 Rh; C to 1 Rh (×3); O to 2 Rh"}, "along_the_path": {"before": {"eV_against_the_top_on_the_structures_mesh": -0.03, "parting_Rh1–O3_Å": 2.13, "bonded": "Rh to 3 Rh; O to 2 Rh; O to 1 Rh (×2); C to 1 Rh (×3)"}, "top": {"eV_against_the_top_on_the_structures_mesh": 0.0, "parting_Rh1–O3_Å": 2.41, "bonded": "Rh to 3 Rh; O to 2 Rh; O to 1 Rh (×2); C to 1 Rh (×3)"}, "after": {"eV_against_the_top_on_the_structures_mesh": -0.04, "parting_Rh1–O3_Å": 2.96, "bonded": "Rh to 3 Rh; O to 2 Rh; O to 1 Rh (×2); C to 1 Rh (×3)"}}, "at_the_top": {"bonds_to_the_slab_Å": {"Rh1–Rh(s)": [2.5, 2.55, 2.64], "O2–Rh(s)": [2.01, 2.04], "O3–Rh(s)": [2.12], "C4–Rh(s)": [2.17], "C5–Rh(s)": [2.18], "C7–Rh(s)": [2.18], "O8–Rh(s)": [2.06]}, "own_bonds_Å": {"Rh1–O2": 1.99, "O3–C4": 1.36, "C4–C5": 1.48, "C5–C7": 1.46, "C7–O8": 1.32, "C7–C9": 1.54, "C9–F10": 1.36, "C9–F11": 1.35, "C9–F12": 1.36, "C4–C13": 1.53, "C13–F14": 1.35, "C13–F15": 1.36, "C13–F16": 1.36}, "bader_charge_e": -1.38, "bader_charges_e": {"Rh1": 0.47, "O2": -0.75, "O3": -0.96, "C4": 0.53, "C5": -0.09, "C7": 0.64, "O8": -0.98, "C9": 1.73, "F10": -0.64, "F11": -0.61, "F12": -0.64, "C13": 1.73, "F14": -0.64, "F15": -0.61, "F16": -0.64}, "work_function_eV": {"clean": 5.42, "with_it": 5.54}, "d_band_centre_of_the_bonded_atoms_when_clean_eV": -1.77, "largest_move_of_a_slab_atom_Å": 0.17, "wavenumbers_cm-1": "44i 50 56 58 62 65 79 97 109 150 175 183 199 218 225 242 297 318 349 368 383 413 438 443 451 483 505 543 557 605 634 675 713 764 797 890 964 1005 1049 1069 1082 1093 1156 1181 1197 1265 1369 3051", "structure_Å": "Rh1 0.00 0.00 1.99; O2 -1.37 -1.38 1.59; O3 2.30 -0.72 2.02; C4 3.43 0.04 2.10; C5 4.72 -0.69 2.14; H6 5.53 -0.10 2.59; C7 4.92 -2.13 2.18; O8 4.00 -3.07 2.06; C9 6.10 -2.58 3.06; F10 7.16 -1.73 3.04; F11 5.69 -2.68 4.34; F12 6.56 -3.81 2.70; C13 3.30 1.11 3.19; F14 4.32 1.99 3.19; F15 3.26 0.52 4.42; F16 2.14 1.82 3.07; Rh(s) 1.18 0.98 -0.05; Rh(s) -0.16 -1.51 0.00; Rh(s) -1.48 1.00 0.04; Rh(s) -2.82 -1.37 0.15; Rh(s) 2.47 -1.41 0.02; Rh(s) 3.85 0.90 0.15; Rh(s) 5.31 -1.40 0.16; Rh(s) 3.89 -3.73 0.10"}}, "notes": ["Whatever has over nine atoms other than H is in a wider cell than the rest. Each energy is taken against its own cell's clean slab."], "run_times": ["a search for a fragment's poses with the learned potential PET-MAD (116 atoms): 1,026 s on 16 vCPUs (AMD EPYC).", "a search for a step's saddles with the learned potential PET-MAD (116 atoms): 1,810 s on 16 vCPUs (AMD EPYC).", "rev-vdW-DF2 search for a saddle and its ends in our DFT code, with the learned potential PET-MAD choosing the steps, 2 runs (116 atoms): 2,384 to 4,640 s each on 16 vCPUs (Intel Xeon).", "rev-vdW-DF2 relaxation of a slab in our DFT code (100 atoms): 59 s on 16 vCPUs (AMD EPYC).", "rev-vdW-DF2 single point on a slab in our DFT code, with a search for lower electronic states, 3 runs (100 to 116 atoms): 37 to 1,006 s each on 16 vCPUs (AMD EPYC).", "r²SCAN+rVV10 single point on a slab in our DFT code, with a search for lower electronic states, 2 runs (100 to 116 atoms): 352 to 479 s each on 16 vCPUs (AMD EPYC, Intel Xeon).", "optB88-vdW single point on a slab in our DFT code, with a search for lower electronic states, 2 runs (100 to 116 atoms): 75 to 328 s each on 16 vCPUs (AMD EPYC, Intel Xeon).", "RPBE single point on a slab in our DFT code, with a search for lower electronic states, 2 runs (100 to 116 atoms): 57 to 115 s each on 16 vCPUs (AMD EPYC).", "searches for saddles and their ends with a learned potential, and not DFT (116 atoms): 32 s on one shared H100.", "rev-vdW-DF2 force constants of an adsorbate by finite differences in our DFT code, 3 runs (116 atoms): 1,464 to 3,024 s each on 16 vCPUs (AMD EPYC, Intel Xeon)."]}